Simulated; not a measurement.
{"formula": "BaCu2Se2", "space_group": "Pnma", "property": "point defect", "of": {"defect": "Cu on Ba's site"}, "method": {"name": "HSE06 supercell at one k-point, with the atoms held where r²SCAN left them after a search in PBEsol, and corrected for its size", "program": "VASP 6.6.1, with our DFT code for the band gap and the permittivities, and pydefect 0.10.1 for the correction"}, "notes": ["Charges from +1 to −3 were calculated, in a supercell of 60 atoms whose images lie 9.6 Å apart. There, at one mean-value k-point, away from Γ, VASP relaxed 17 defect structures with PBEsol, and then, with r²SCAN, the best at each charge that the defect held. A relaxation stops, often at its first step in the second functional, once it is predicted to gain under 4 meV more in the first or 8 meV in the second, and that gain is counted. One that runs out of steps may have up to 50 meV left. The size correction (after Kumagai and Oba) uses a static permittivity of 15.8 to 17.5 by axis.", "VASP then ran HSE06 on four of the defect's structures and on the perfect cell, with the atoms held. Those are the states that were stable in r²SCAN or might become so, with any other spin that lay lowest in PBEsol but that neither of the two could hold, and the hybrid hasn't tested any other charge. The valence-band top is the perfect cell's highest level, moved by r²SCAN's step from its k-point to the true top, and the gap of 1.7 eV is HSE06's by our DFT code.", "Only the nearest neighbours are listed, so longer bonds may be left out.", "A shallow level's depth isn't the hybrid's own, since the model takes its mass and permittivity from the study in r²SCAN.", "The remaining notes are on the crystal's structure and ground state.", "r²SCAN puts Cu's and Ag's filled d levels too high, so such a compound's gap is typically 0.6 to 1.1 eV too narrow, and can close."], "caution": "Some of these results are doubtful; see the notes after them.", "structure": {"cell": {"a": 9.576, "b": 4.198, "c": 10.783}, "sites": [["Ba", "4c", 0.2414, 0.25, 0.1772], ["Cu", "4c", 0.0555, 0.25, 0.8885], ["Cu", "4c", 0.0783, 0.25, 0.4572], ["Se", "4c", 0.341, 0.25, 0.4608], ["Se", "4c", 0.4788, 0.25, 0.8309]], "relaxed_in": "r²SCAN", "starting_structure": "a measured one from the Crystallography Open Database"}, "values": {"host_band_gap_eV": 1.69, "stable_charges": [0, -1, -3], "transition_levels": [{"charges": "0/-1", "above_valence_band_eV": 0.03, "below_conduction_band_eV": 1.66, "kind": "shallow acceptor"}, {"charges": "-1/-3", "above_valence_band_eV": 1.63, "below_conduction_band_eV": 0.06}]}, "ground_state": {"method": "r²SCAN", "program": "our DFT code", "energy_above_hull_meV_per_atom": 1, "magnetic_order": "none"}, "notes_on_the_results": {"notes": ["As the Fermi level rises through the gap, the defect's charge goes from 0 to −1, then −3. (0/−1) is shallow: no deeper state of its hole was found, and a hydrogen-like model with a calculated band mass of 0.51 free-electron masses binds it by roughly 0.025 eV. (−1/−3) lies 1.63 eV above the valence-band top and 0.06 eV below the conduction-band bottom. It takes more than one electron at once (negative U), and there the charge −2 lies 0.46 eV higher. No positive state was found to be stable in the gap.", "Counting from the valence-band top, the study from r²SCAN's energies, in the same gap, has (0/−1) shallow, about 0.025 eV from the valence-band top by a hydrogen-like model; (−1/−3) at 1.35 eV.", "At a charge of −1, it has 3 Se at 2.43 to 2.49 Å and 5 Cu at 2.61 to 3.70 Å, where Ba had 7 Se at 3.20 to 3.41 Å and 9 Cu at 3.40 to 3.66 Å (of which 4 Cu are now 3.90 to 5.17 Å away and 4 Se are now 4.43 to 4.46 Å away), and lies 1.8 Å off the site. At a charge of −3, it has 8 Cu at 2.36 to 3.78 Å and 2 Se at 2.59 to 2.64 Å, where Ba had 7 Se at 3.20 to 3.41 Å and 9 Cu at 3.40 to 3.66 Å (of which 1 Cu is now 4.70 Å away and 5 Se are now 3.62 to 4.65 Å away), and lies 1.1 Å off the site, and one Cu atom has moved 2.9 Å towards the defect's site.", "In HSE06 some of the charge is in a band at a charge of 0, so that state is left out.", "Where Cu has a partly filled d or f shell, its levels are less sure, since its structures and spins come from semilocal functionals, and a hybrid too can misplace such a shell. That near the conduction-band bottom, and at so high a charge, (−1/−3) may not lie in the gap at all, given the error of the correction for the cell's size.", "These further numbers aren't settled. A state at a charge of 0 isn't counted, since some of the charge is in a band. If it is counted, then by HSE06's own states, at 0, −1, −2 and −3, (0/−1) lies 0.00 eV inside the valence band. The energy of so spread a hole depends on the cell. At its one k-point, the perfect crystal's highest filled level lies 0.22 eV below the valence-band top, and the hole gains up to 0.10 eV by exchange with itself.", "The remaining notes are on the crystal's structure and ground state.", "An estimate puts this formula's other structure higher. It rests on a stored DFT result in our DFT code's r²SCAN+D3, shifted by a fit to the scale of our DFT code's r²SCAN. Only the shift depends on a structure that a learned potential relaxed."], "on_the_method": {"known_error": "This sort of defect wasn't checked systematically, but donors' levels deeper than 0.1 eV were 0.3 eV from measured ones on average, and anion vacancies' 0.5 eV."}}, "run_times": {"this_property": ["Our DFT code, r²SCAN single point (20 atoms, 24 k-points): 17 s on 4 vCPUs (AMD EPYC).", "Our DFT code, HSE06 single point (20 atoms, 63 k-points): 2.5 min on 32 vCPUs (AMD EPYC).", "Our DFT code, r²SCAN single point with band energies (20 atoms, 63 k-points, bands at 4 k-points): 33 s on 4 vCPUs (AMD EPYC).", "Our DFT code, r²SCAN DFPT Γ-point phonons, permittivity and Born charges with their ground state (20 atoms, 60 k-points, 220-point k-mesh for the density and further k-points of its own for the field's response): 11 min on 16 vCPUs (AMD EPYC).", "pydefect, finite-size charge corrections, 21 runs: 2 to 4 s each on 4 vCPUs (Intel Xeon), summing to 57 s.", "Its runs, timed or not, include those on the perfect crystal, and the semilocal search for the defect's structures."]}}